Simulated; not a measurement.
{"formula": "Ba3Ga2Pb2", "space_group": "Immm", "property": "Bader charges", "method": {"name": "r²SCAN, with Bader's analysis of the density", "program": "our DFT code", "known_error": "In our tests on over 100 crystals, our DFT code's and VASP's mean charges of an element differed by 0.01 e in the median, and by about 0.3 e at most, in perchlorates, where our DFT code's match a calculation with all the electrons."}, "notes": ["Sites are numbered by element in the order of the structure's list, and are given only where an element's atoms differ by 0.05 e or more.", "A Bader charge is not an oxidation state: in a salt it's usually smaller, and in an alloy it also counts how the atoms share the space.", "Our own script averages the atoms' charges, and gives any maximum of the density on a bond between two like atoms of a non-metal or metalloid to those atoms.", "Electrons between the atoms, as in an electride, count as an atom's unless the density has a maximum there.", "The values leave out spin–orbit coupling."], "structure": {"cell": {"a": 4.681, "b": 5.247, "c": 20.607}, "sites": [["Ba", "2a", 0, 0, 0], ["Ba", "4j", 0.5, 0, 0.1788], ["Ga", "4i", 0, 0, 0.441], ["Pb", "4j", 0.5, 0, 0.3629]], "relaxed_in": "r²SCAN", "starting_structure": "a calculated one from the Open Quantum Materials Database"}, "values": {"mean_charges_e": {"Ba": 1.2, "Ga": -0.54, "Pb": -1.26}, "charges_of_unlike_sites_e": {"Ba1": 1.24, "Ba2": 1.18}, "mean_basin_volumes_Å3": {"Ba": 32.6, "Ga": 29.1, "Pb": 48.5}}, "ground_state": {"method": "r²SCAN", "program": "our DFT code", "energy_above_hull_meV_per_atom": 11, "magnetic_order": "none"}, "run_times": {"this_property": ["Our DFT code, r²SCAN single point with Bader charges (7 atoms, 392 k-points): 31 s on 4 vCPUs (Intel Xeon)."]}}